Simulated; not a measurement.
{"title": "Co-reactant's ligand exchange, on α-cristobalite SiO₂(101) with 4.9 single silanols per nm²: first Ni(iPr-amd)₂ binds at O–H and loses iPr-amd as HiPr-amd; and in this step H₂ replaces the grafted group's iPr-amd with H, releasing HiPr-amd", "sort": "co-reactant's ligand exchange", "process": "Steps of this sort occur in a co-reactant's half-cycle of atomic layer deposition. These molecules and this surface are one of many combinations that were calculated for comparison, and need not be a working process.", "equation": "O–Ni(iPr-amd)* + H₂ → O–NiH* + HiPr-amd", "notation": "A star marks what is bound to the surface. The atoms before a grafted atom count the surface's hydrogens that its ligands have taken, and it may be bonded to more. iPr-amd is N,N'-diisopropylacetamidinato.", "surface": "α-cristobalite SiO₂(101) with 4.9 single silanols per nm², carrying the product of O–H* + Ni(iPr-amd)₂ → O–Ni(iPr-amd)* + HiPr-amd. Its Ni atom is bonded to one O and one OH of the face's own", "molecules": ["Ni(iPr-amd)₂, bis(N,N'-diisopropylacetamidinato)nickel", "H₂, hydrogen", "HiPr-amd, N,N'-diisopropylacetamidine"], "series": [{"series": "on α-cristobalite SiO₂(101) with 4.9 single silanols per nm²: first M(iPr-amd)₂ binds at O–H and loses iPr-amd as HiPr-amd; and in this step H₂ replaces the grafted group's iPr-amd with H, releasing HiPr-amd", "what_changes": "the central atom M", "here": "Ni"}, {"series": "on α-cristobalite SiO₂(101) with 4.9 single silanols per nm²: first NiL₂ binds at O–H and loses L as HL; and in this step H₂ replaces the grafted group's L with H, releasing HL", "what_changes": "the ligand L", "here": "iPr-amd"}, {"series": "on α-cristobalite SiO₂(101) with 4.9 single silanols per nm²: first Ni(iPr-amd)₂ binds at O–H and loses iPr-amd as HiPr-amd; and in this step HY replaces the grafted group's iPr-amd with Y, releasing HiPr-amd", "what_changes": "the molecule HY", "here": "H₂"}], "method": {"slab": "The slab was cut from the bulk crystal, with two sheets of tetrahedra. Its lowest layers are held at the bulk's places, and their cut bonds are capped with H. Its top was annealed with the learned potential PET-MAD-S 1.6, and r²SCAN+rVV10 then chose among several forms. The cell has r²SCAN+rVV10's own lattice constants. For this record DFT relaxed all but the 40 held atoms of the slab's 139 (NiSi₃₂C₈H₃₂N₂O₆₄), in a periodic cell of 12.86 by 12.86 Å at 99° (1.63 nm²) that is 25 Å high.", "dft": "Plane-wave PAW DFT in our DFT code, with a cutoff of 540 eV (around which the plane waves fade out), the Γ point alone, Gaussian smearing of 0.01 eV and a dipole correction. Each gas is one molecule in a box, at the same cutoff. Structures were converged on r²SCAN+rVV10's own forces, to 0.03 eV/Å unless a doubt says otherwise, by our optimiser, in which a learned potential only chooses the next point. Each energy is then a single point with a search for lower electronic states, magnetic ones included. The values in HSE06-D3(BJ), rev-vdW-DF2, RPBE and ωB97M-V are such single points on r²SCAN+rVV10's structures, and not those methods' own minima or saddles. RPBE has no dispersion term, so can put a state that dispersion binds, as it does a large adsorbed molecule, far too high.", "search": "Paths were searched with the potential PET-MAD (PET-MAD-S 1.6, learned from r²SCAN without spin), with D3(BJ) added. From 2 choices of reacting atoms it relaxed 255 poses with the bonds half made, tried to climb from 34 of them to saddles, and drove the bonds from 20 other starts, and found 25 paths, repeats included. A second learned potential made 149 further searches for saddles and relaxed 200 poses of the adsorbed gas. 6 of the lowest paths were then tried in DFT. The record gives one that runs downhill from the gas if there is one, and otherwise the lowest, preferring those without side reactions. Each saddle has a negative curvature in DFT, and was followed down on both sides. A lower path, or another reaction altogether, may exist. Any barrier between the gas and the path's start wasn't searched for in DFT.", "zero_point_terms": "They are harmonic, from the vibrations of 13 atoms at and around the reacting bonds, with all the others held. Each is for r²SCAN+rVV10's own states, and needn't suit a method whose value is between others. None is given for a value whose free molecule isn't wholly among those atoms.", "warnings": "The optimiser's points go through the program's interface for dynamics, which can warn of a trajectory's energy whenever the search jumps to an unrelated structure. A real change of electronic state at a given structure shows against its single point, and is then listed as a doubt."}, "known_errors": ["This sort of step missed our check against measurements. Against 4 measured apparent activation energies, of silanes with silica's OH and of water with Al–CH₃, with zero-point terms added, r²SCAN+rVV10 was off by 0.27 eV on average (31% of their mean size), and too low in 2. On the same structures the error was 0.26 eV (30%) in HSE06-D3(BJ), 0.28 eV (33%) in rev-vdW-DF2, 0.48 eV (56%) in RPBE. Of 5 differences over 0.3 eV between those cases, r²SCAN+rVV10 had the right sign in 3, and was off by 0.45 eV (55%) on average. One reference was measured in supercritical CO₂, and one is our slope through two measured rates. No barrier of a metal precursor, or on a nitride, was checked. As a rough test of energies, one molecule's ligand exchanges in r²SCAN+rVV10 released this share of a whole cycle's measured heat, which includes the film's condensation: 72% for Al₂O₃.", "In 97 random steps of this kind, searched with one potential, a second search with twice the tries found a path more than 0.1 eV lower, or one with no barrier, in 16, where barriers averaged 0.9 eV. Three slower ones hadn't ended, and neither search can find a mechanism that wasn't among its routes.", "On our structures, mostly of non-metals, VASP's single points repeated 133 of r²SCAN+rVV10's barriers to 0.008 eV on average (1% of their mean size), and 159 reaction energies to 0.012 eV (1%). A finer k-mesh moved such values by under 0.01 eV on average (under 1%), and by 0.17 eV at most.", "Energies are electronic ones, extrapolated to no smearing, with no zero-point, thermal or entropy terms and no spin–orbit coupling. They hold for this slab and coverage, and the slab's size wasn't varied for this case."], "doubts": ["Some of these results are doubtful; see the notes after them."], "reacting_bonds": {"site_and_mechanism": "at the grafted Ni, with the molecule's hydrogen going straight to the iPr-amd", "bonds_to_form": ["H141–N116", "Ni112–H140"], "bonds_to_break": ["H140–H141"], "bonds_free_to_break_or_stay": ["Ni112–N116", "Ni112–N119"]}, "outcome": "One saddle was found on the path. The path's largest rise is from the path's end to the products apart.", "values": [{"quantity": "barrier", "definition": "The energy of the saddle less that of the path's start.", "eV": {"HSE06-D3(BJ)": 1.02, "rev-vdW-DF2": 0.37, "RPBE": 0.62, "ωB97M-V": 1.05}, "zero_point_term_to_add_eV": {"r²SCAN+rVV10": 0.09}}, {"quantity": "saddle's energy from the gas", "definition": "The energy of the saddle less that of the reactants apart. It's negative where the saddle lies below the gas's level.", "eV": {"HSE06-D3(BJ)": 0.95, "rev-vdW-DF2": 0.31, "RPBE": 0.7, "ωB97M-V": 0.97}, "zero_point_term_to_add_eV": {"r²SCAN+rVV10": 0.16}}, {"quantity": "reverse barrier", "definition": "The energy of the saddle less that of the path's end.", "eV": {"r²SCAN+rVV10": 1.17, "HSE06-D3(BJ)": 1.08, "rev-vdW-DF2": 1.34, "RPBE": 1.36, "ωB97M-V": 1.13}, "agreement": "The slab's 4 methods with dispersion span 0.26 eV, or 22% of r²SCAN+rVV10's value.", "zero_point_term_to_add_eV": {"r²SCAN+rVV10": -0.13}}, {"quantity": "largest rise", "definition": "Each method's own largest rise from one state to a later one, between the reactants and the products, among the states that it calculated. In r²SCAN+rVV10 it's from the path's end to the products apart.", "eV": {"r²SCAN+rVV10": 1.94, "HSE06-D3(BJ)": 1.6, "rev-vdW-DF2": 2.35, "RPBE": 1.02, "ωB97M-V": 1.65}, "agreement": "The slab's 4 methods with dispersion span 0.75 eV, or 39% of r²SCAN+rVV10's value."}, {"quantity": "adsorption energy", "definition": "The energy of the path's start less that of the reactants apart. It's negative where the gas binds, before it reacts. Only places near the reacting sites were searched.", "eV": {"r²SCAN+rVV10": -0.07, "HSE06-D3(BJ)": -0.07, "rev-vdW-DF2": -0.06, "RPBE": 0.08, "ωB97M-V": -0.09}, "agreement": "The slab's 4 methods with dispersion agree on the sign, and span 0.03 eV. RPBE, without dispersion, has the opposite sign to r²SCAN+rVV10.", "zero_point_term_to_add_eV": {"r²SCAN+rVV10": 0.07}}, {"quantity": "reaction energy", "definition": "The energy of the products apart less that of the reactants apart. It's negative where the step releases energy. The surface after was relaxed from this path's end, and may not be in its lowest form.", "eV": {"r²SCAN+rVV10": 1.55, "HSE06-D3(BJ)": 1.46, "rev-vdW-DF2": 1.32, "RPBE": 0.35, "ωB97M-V": 1.48}, "agreement": "The slab's 4 methods with dispersion agree on the sign, and span 0.23 eV, or 15% of r²SCAN+rVV10's value. RPBE, without dispersion, has the same sign as r²SCAN+rVV10."}, {"quantity": "reaction energy before anything leaves", "definition": "The energy of the path's end less that of the reactants apart.", "eV": {"r²SCAN+rVV10": -0.39, "HSE06-D3(BJ)": -0.13, "rev-vdW-DF2": -1.03, "RPBE": -0.66, "ωB97M-V": -0.16}, "agreement": "The slab's 4 methods with dispersion agree on the sign, and span 0.90 eV, or 231% of r²SCAN+rVV10's value. RPBE, without dispersion, has the same sign as r²SCAN+rVV10.", "zero_point_term_to_add_eV": {"r²SCAN+rVV10": 0.3}}, {"quantity": "desorption energy of what leaves", "definition": "The energy of the products apart less that of the path's end. It includes the surface's relaxation afterwards, and no barrier to it was searched for.", "eV": {"r²SCAN+rVV10": 1.94, "HSE06-D3(BJ)": 1.6, "rev-vdW-DF2": 2.35, "RPBE": 1.02, "ωB97M-V": 1.65}, "agreement": "The slab's 4 methods with dispersion agree on the sign, and span 0.75 eV, or 39% of r²SCAN+rVV10's value. RPBE, without dispersion, has the same sign as r²SCAN+rVV10."}], "notes": ["A separate search over sites and conformers found no product of this equation alone that lies more than 0.05 eV below this path's.", "The first search's path had its top at +0.79 eV from the reactants apart in r²SCAN+rVV10, and a saddle at which none of the step's bonds was clearly changing. So the search was repeated from another seed. That gave a path whose saddles and end reach +0.80 eV, and whose last energy, with any further reactions, is +1.69 eV. It was less sound or not clearly better, so this record gives the first. The first's last energy is +1.55 eV.", "No rate is given, since the barrier or the vibrations that were calculated don't support one.", "HSE06-D3(BJ)'s values are less sure, since the program warned of the surface before the step and the path's start (dispersion reference change)."], "states": {"about": "All of these are r²SCAN+rVV10's, unless a key names another method. An atom's number is its place in the cell, and a bonded neighbour is any atom within about 1.3 times the sum of the covalent radii, which at a saddle can be a mere contact. Energies count from the surface before the step, with any arriving gas far away. An imaginary wavenumber is from DFT's curvature along a direction that the optimiser's model gave, so its size is a lower limit. Stiff vibrations are the harmonic ones above 1300 cm⁻¹, of the atoms around the reacting bonds alone. Atoms' moments are Hirshfeld's. A slab's gap and edges are those of the whole thin slab at its k-points, surface states and underside included, so they aren't the material's own. Where a molecule has no bound empty level, its LUMO is a state of its box. The dipole is the whole cell's, and is positive where its positive end is on top.", "in_order": [{"state": "the surface before the step", "is": "a minimum", "lengths_Å": {"Ni112–N116": 2.02, "Ni112–N119": 2.01}, "stiff_vibrations_per_cm": [1326, 1336, 1401, 1540, 2950, 2990, 3744], "bonded_neighbours_Å": {"Ni112": "O105 1.85, O98 2.10, N119 2.01, N116 2.02", "N116": "C117 1.35, C114 1.47, Ni112 2.02", "N119": "C117 1.31, C120 1.46, Ni112 2.01"}, "bader_charges_e": {"Ni112": 1.21, "N116": -1.22, "N119": -1.31}, "moments_muB": {"cell": 2.0, "Ni112": 1.67}, "gap_eV": {"r²SCAN+rVV10": 1.98, "HSE06-D3(BJ)": 3.85}, "band_edges_from_the_vacuum_eV": {"r²SCAN+rVV10": {"highest_filled": -5.2, "lowest_empty": -3.22}, "HSE06-D3(BJ)": {"highest_filled": -5.86, "lowest_empty": -2.02}}, "dipole_e_Å": 0.7}, {"state": "the arriving gas", "is": "a molecule of H₂", "lengths_Å": {"H140–H141": 0.74}, "stiff_vibrations_per_cm": [4432], "bonded_neighbours_Å": {"H140": "H141 0.74", "H141": "H140 0.74"}, "bader_charges_e": {"H140": 0.0, "H141": 0.0}, "homo_lumo_gap_eV": {"r²SCAN+rVV10": 10.91, "HSE06-D3(BJ)": 11.49}}, {"state": "the path's start", "is": "a minimum", "energy_eV": -0.07, "lengths_Å": {"H141–N116": 3.3, "Ni112–H140": 2.66, "H140–H141": 0.75, "Ni112–N116": 2.06, "Ni112–N119": 1.96}, "stiff_vibrations_per_cm": [1321, 1338, 1380, 1556, 2950, 2967, 3631, 4351], "bonded_neighbours_Å": {"Ni112": "O105 1.87, O98 2.14, N119 1.96, N116 2.06", "N116": "C117 1.36, C114 1.48, Ni112 2.06", "N119": "C117 1.31, C120 1.46, Ni112 1.96", "H140": "H141 0.75", "H141": "H140 0.75"}, "bader_charges_e": {"Ni112": 1.21, "N116": -1.21, "N119": -1.3, "H140": -0.02, "H141": 0.02, "sum over the atoms from the gas": 0.0}, "moments_muB": {"cell": 2.0, "Ni112": 1.67}, "gap_eV": {"r²SCAN+rVV10": 1.93, "HSE06-D3(BJ)": 3.81}, "dipole_e_Å": 0.66}, {"state": "the saddle", "is": "a saddle", "lengths_Å": {"H141–N116": 2.21, "Ni112–H140": 1.64, "H140–H141": 0.81, "Ni112–N116": 2.65, "Ni112–N119": 1.88}, "angles_deg": {"H140–H141–N116": 140, "Ni112–N116–H141": 38, "H141–H140–Ni112": 76, "N116–Ni112–H140": 81, "N119–Ni112–H140": 88}, "imaginary_wavenumber_per_cm": 74, "bonded_neighbours_Å": {"Ni112": "H140 1.64, H141 1.64, O105 1.87, O98 2.00, N119 1.88", "N116": "C117 1.33, C114 1.46", "N119": "C117 1.33, C120 1.46, Ni112 1.88", "H140": "H141 0.81, Ni112 1.64", "H141": "H140 0.81, Ni112 1.64"}, "bader_charges_e": {"Ni112": 1.08, "N116": -1.25, "N119": -1.24, "H140": -0.01, "H141": 0.07}, "gap_eV": {"r²SCAN+rVV10": 1.5, "HSE06-D3(BJ)": 3.16}, "dipole_e_Å": 0.71}, {"state": "the path's end", "is": "a minimum", "energy_eV": -0.39, "lengths_Å": {"H141–N116": 1.03, "Ni112–H140": 1.42, "H140–H141": 2.07, "Ni112–N116": 2.89, "Ni112–N119": 1.87}, "bonded_neighbours_Å": {"Ni112": "H140 1.42, O105 1.83, O98 2.20, N119 1.87", "N116": "H141 1.03, C117 1.37, C114 1.48", "N119": "C117 1.30, C120 1.48, Ni112 1.87", "H140": "Ni112 1.42", "H141": "N116 1.03"}, "bader_charges_e": {"Ni112": 0.73, "N116": -1.2, "N119": -1.22, "H140": -0.15, "H141": 0.41}, "gap_eV": {"r²SCAN+rVV10": 2.47, "HSE06-D3(BJ)": 4.42}, "dipole_e_Å": 0.94}, {"state": "the surface after the step", "is": "a minimum", "lengths_Å": {"Ni112–H140": 1.52}, "stiff_vibrations_per_cm": [1860, 3641], "bonded_neighbours_Å": {"Ni112": "H140 1.52, O105 1.80, O98 2.07", "H140": "Ni112 1.52"}, "bader_charges_e": {"Ni112": 1.0, "H140": -0.35}, "moments_muB": {"cell": 2.0, "Ni112": 1.69, "O105": 0.14}, "gap_eV": {"r²SCAN+rVV10": 2.36, "HSE06-D3(BJ)": 4.29}, "band_edges_from_the_vacuum_eV": {"r²SCAN+rVV10": {"highest_filled": -6.61, "lowest_empty": -4.25}, "HSE06-D3(BJ)": {"highest_filled": -7.45, "lowest_empty": -3.15}}, "dipole_e_Å": -0.01}, {"state": "the leaving gas", "is": "a molecule of C₈H₁₈N₂", "lengths_Å": {"H141–N116": 1.01}, "stiff_vibrations_per_cm": [1349, 1366, 1513, 1669, 2943, 3055, 3608], "bonded_neighbours_Å": {"N116": "H141 1.01, C117 1.37, C114 1.46", "N119": "C117 1.28, C120 1.45", "H141": "N116 1.01"}, "bader_charges_e": {"N116": -1.21, "N119": -1.26, "H141": 0.38}, "homo_lumo_gap_eV": {"r²SCAN+rVV10": 4.92, "HSE06-D3(BJ)": 5.2}}]}, "structures": {"about": "Positions in Å of the reacting groups and the atoms that hold them, with the vacuum along +z. The slab is periodic in its plane, so two bonded atoms may be printed a cell apart. The minima and saddles are r²SCAN+rVV10's.", "the path's start": "O98 1.45 11.45 13.72; O105 4.66 11.35 14.13; Ni112 3.09 11.69 15.08; C113 3.01 15.98 16.42; C114 3.68 14.60 16.38; C115 4.86 14.64 15.41; N116 2.76 13.53 15.95; C117 1.96 12.90 16.86; C118 1.38 13.58 18.07; N119 1.77 11.65 16.54; C120 0.76 10.76 17.08; C121 -0.62 11.11 16.52; C122 1.15 9.33 16.75; H123 3.71 16.71 16.82; H124 2.72 16.30 15.42; H125 2.11 15.99 17.05; H126 4.06 14.37 17.38; H127 5.40 13.69 15.42; H128 4.50 14.82 14.40; H129 5.55 15.44 15.68; H130 0.61 14.28 17.76; H131 0.95 12.86 18.76; H132 2.15 14.15 18.58; H133 0.73 10.87 18.18; H134 -1.39 10.46 16.95; H135 -0.63 10.96 15.44; H136 -0.89 12.14 16.73; H137 1.19 9.20 15.66; H138 2.12 9.08 17.16; H139 0.41 8.62 17.14; H140 4.55 11.30 17.27; H141 5.08 11.31 16.73", "the saddle": "O98 1.57 11.49 13.75; O105 4.49 11.30 14.01; Ni112 3.03 11.73 15.10; C113 2.23 16.55 16.48; C114 3.19 15.38 16.68; C115 4.51 15.66 15.95; N116 2.65 14.13 16.15; C117 1.88 13.33 16.87; C118 1.23 13.73 18.17; N119 1.71 12.10 16.38; C120 0.68 11.18 16.85; C121 -0.67 11.45 16.19; C122 1.14 9.74 16.61; H123 2.63 17.46 16.94; H124 2.08 16.75 15.42; H125 1.25 16.35 16.92; H126 3.41 15.28 17.75; H127 5.23 14.86 16.13; H128 4.33 15.72 14.88; H129 4.95 16.60 16.28; H130 0.14 13.75 18.05; H131 1.45 13.00 18.96; H132 1.55 14.71 18.49; H133 0.57 11.31 17.93; H134 -1.45 10.83 16.64; H135 -0.63 11.20 15.13; H136 -0.96 12.49 16.28; H137 1.26 9.54 15.55; H138 2.08 9.54 17.12; H139 0.39 9.04 16.99; H140 4.12 11.65 16.32; H141 4.09 12.44 16.13", "the path's end": "O98 1.58 11.35 13.83; O105 4.59 11.16 13.93; Ni112 3.31 11.66 15.15; C113 2.63 16.78 16.44; C114 3.53 15.59 16.72; C115 4.89 15.77 16.06; N116 2.96 14.33 16.18; C117 2.15 13.46 16.88; C118 1.34 13.99 18.01; N119 2.11 12.23 16.46; C120 1.18 11.27 17.09; C121 -0.22 11.35 16.46; C122 1.74 9.87 16.98; H123 3.04 17.68 16.91; H124 2.58 16.97 15.36; H125 1.62 16.64 16.80; H126 3.67 15.48 17.80; H127 5.57 14.94 16.29; H128 4.78 15.83 14.97; H129 5.36 16.70 16.39; H130 0.27 13.92 17.79; H131 1.52 13.40 18.91; H132 1.58 15.03 18.23; H133 1.10 11.52 18.15; H134 -0.92 10.78 17.06; H135 -0.21 10.93 15.46; H136 -0.58 12.38 16.40; H137 1.83 9.56 15.93; H138 2.73 9.80 17.44; H139 1.08 9.16 17.48; H140 4.37 11.93 16.06; H141 3.60 13.79 15.59"}, "notes_on_the_results": {"doubts": ["The total spin changes between the path's start and the saddle. The crossing between the spin states wasn't calculated, and may lie higher or slow the step.", "The total spin changes between the path's end and the products apart. The crossing between the spin states wasn't calculated, and may lie higher or slow the step.", "At the saddle none of the step's own bonds is clearly forming or breaking: each is either well beyond a bond's length or little changed by the unstable mode, in which H141 moves most. So it's either a very loose saddle or that of another motion on the way, such as a group's turning. Values that rest on it are this path's, and a better path may lie lower."]}, "run_times": ["search for the lowest product with the learned potential PET-MAD and D3(BJ), 2 runs (141 to 167 atoms): 1,047 to 1,120 s each on 16 vCPUs (AMD EPYC).", "first guesses at the step's saddles with the learned potential PET-MAD and D3(BJ), 3 runs (141 to 167 atoms): 440 to 682 s each on 16 vCPUs (AMD EPYC, Intel Xeon).", "relaxations with a learned potential, and not DFT, 4 runs (113 to 141 atoms): 20 to 36 s each on one shared H100.", "checks of the proposed structures with the learned potential PET-MAD and D3(BJ), 4 runs (141 to 167 atoms): 421 to 1,215 s each on 8 vCPUs (AMD EPYC, Intel Xeon).", "r²SCAN+rVV10 relaxation in our DFT code, with the learned potential PET-MAD choosing the steps, 34 runs (112 to 141 atoms): 32 to 1,493 s each on 16 vCPUs (AMD EPYC, Intel Xeon).", "r²SCAN+rVV10 single point in our DFT code, with a search for lower electronic states, 35 runs (112 to 141 atoms): 43 to 491 s each on 16 vCPUs (AMD EPYC, AMD EPYC 9755, Intel Xeon, Intel Xeon 6975P-C, Intel Xeon Platinum 8488C).", "r²SCAN+rVV10 relaxation of a molecule in our DFT code, with the learned potential PET-MAD choosing the steps (55 atoms): 195 s on 16 vCPUs (AMD EPYC).", "r²SCAN+rVV10 single point of a molecule in our DFT code, with a search for lower electronic states (55 atoms): 67 s on 16 vCPUs (AMD EPYC).", "search for the step's paths with the learned potential PET-MAD and D3(BJ), 2 runs (141 atoms): 8,182 to 11,430 s each on 16 vCPUs (AMD EPYC, Intel Xeon).", "searches for saddles and their ends with a learned potential, and not DFT, 6 runs (141 atoms): 29 to 65 s each on one shared H100.", "turning groups about their bonds, with no energies, 2 runs: 3 s each on 4 vCPUs (AMD EPYC, Intel Xeon).", "r²SCAN+rVV10 relaxation of a molecule in our DFT code, with the learned potential PET-MAD choosing the steps, 4 runs (2 to 28 atoms): 12 to 174 s each on 8 vCPUs (AMD EPYC, Intel Xeon).", "r²SCAN+rVV10 single point of a molecule in our DFT code, with a search for lower electronic states, 4 runs (2 to 28 atoms): 14 to 82 s each on 8 vCPUs (AMD EPYC, AMD EPYC 9755, Intel Xeon).", "r²SCAN+rVV10 search for saddles and their ends in our DFT code, with the learned potential PET-MAD choosing the steps, 2 runs (141 atoms): 7,175 to 11,412 s each on 16 vCPUs (Intel Xeon).", "rev-vdW-DF2 single point of a molecule in our DFT code, with a search for lower electronic states, 2 runs (2 to 28 atoms): 13 to 62 s each on 8 vCPUs (AMD EPYC, Intel Xeon).", "RPBE single point of a molecule in our DFT code, with a search for lower electronic states, 2 runs (2 to 28 atoms): 9 to 24 s each on 8 vCPUs (AMD EPYC, Intel Xeon).", "HSE06-D3(BJ) single point of a molecule in our DFT code, with a search for lower electronic states (2 atoms): 14 s on 8 vCPUs (AMD EPYC).", "ωB97M-V single point of a molecule in our DFT code, with a search for lower electronic states (2 atoms): 34 s on 8 vCPUs (AMD EPYC).", "HSE06-D3(BJ) single point of a molecule in our DFT code, with a search for lower electronic states (28 atoms): 18 s on one H100.", "ωB97M-V single point of a molecule in our DFT code, with a search for lower electronic states (28 atoms): 17 s on one H100.", "rev-vdW-DF2 single point in our DFT code, with a search for lower electronic states, 3 runs (113 to 139 atoms): 85 to 127 s each on 16 vCPUs (AMD EPYC, Intel Xeon).", "RPBE single point in our DFT code, with a search for lower electronic states, 3 runs (113 to 139 atoms): 68 to 87 s each on 16 vCPUs (AMD EPYC, Intel Xeon, Intel Xeon 6975P-C).", "HSE06-D3(BJ) single point in our DFT code, with a search for lower electronic states, 3 runs (113 to 139 atoms): 22 to 27 s each on one H100.", "ωB97M-V single point in our DFT code, with a search for lower electronic states, 3 runs (113 to 139 atoms): 49 to 55 s each on one H100.", "rev-vdW-DF2 single points on 4 structures in our DFT code, with a search for lower electronic states, 2 runs (141 atoms): 813 to 815 s each on 16 vCPUs (AMD EPYC 9755, Intel Xeon).", "RPBE single points on 4 structures in our DFT code, with a search for lower electronic states, 2 runs (141 atoms): 249 to 397 s each on 16 vCPUs (AMD EPYC, AMD EPYC 9755).", "HSE06-D3(BJ) single points on 4 structures in our DFT code, with a search for lower electronic states, 2 runs (141 atoms): 87 to 94 s each on one H100.", "ωB97M-V single points on 4 structures in our DFT code, with a search for lower electronic states, 2 runs (141 atoms): 228 to 249 s each on one H100.", "r²SCAN+rVV10 force constants by finite differences in our DFT code, 10 runs (113 to 141 atoms): 727 to 2,861 s each on 16 vCPUs (AMD EPYC, Intel Xeon, Intel Xeon 6975P-C, Intel Xeon Platinum 8259CL).", "r²SCAN+rVV10 force constants by finite differences in our DFT code, 2 runs (2 to 28 atoms): 28 to 804 s each on 8 vCPUs (AMD EPYC, AMD EPYC 9755)."]}